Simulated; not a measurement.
{"formula": "CsRbCuF4", "space_group": "Cmcm", "property": "magnetic ground state among collinear orders", "method": {"name": "r²SCAN+U (U = 3 eV on Cu)", "program": "dft", "known_error": "It can choose the wrong order, or give one to a crystal that really has none, and on three antiferromagnets of divalent Cu in our tests, r²SCAN with a U made the strongest coupling 1.3 to 1.9 times the measured one. Its competing phases and elements may have used any of our builds. Put on one zero, their energies agreed within 0.13 meV per atom in nine of ten, but about one magnetic run in fifty ended in another state."}, "notes": ["The moments are spins alone, and a site's is that within a sphere whose radius is about 0.4 of its atom's shortest bond.", "A label such as F1 counts that element's sites, in the structure's order.", "In our tests on five chlorides and bromides, the gap in r²SCAN with a U was up to 1.5 eV too narrow. We have tested no fluoride, whose gap may be several eV too narrow."], "caution": "Some of these results are doubtful; see the notes after them.", "values": {"magnetic_order": "antiferromagnetic", "kind_of_order_is_decided_in_this_method": true, "net_moment_μB_per_formula_unit": 0.0, "site_moments_μB": {"Cu": [0.79, -0.79], "F1": [0.05, -0.05], "F2": [0.05, -0.05]}, "list_of_orders": [{"order": "the ground state's order (spins opposed in all of the Cu–Cu pairs at 4.27 Å, none at 6.04 Å and all at 7.47 Å)", "energy_meV_per_magnetic_atom": -4.9}, {"order": "spins opposed in all of the Cu–Cu pairs at 4.27 Å, none at 6.04 Å and none at 7.47 Å", "energy_meV_per_magnetic_atom": -4.9}, {"order": "spins opposed in half of the Cu–Cu pairs at 4.27 Å, all at 6.04 Å and half at 7.47 Å", "energy_meV_per_magnetic_atom": -3.4}, {"order": "spins opposed in half of the Cu–Cu pairs at 4.27 Å, half at 6.04 Å and half at 7.47 Å", "energy_meV_per_magnetic_atom": -3.0}, {"order": "parallel spins", "energy_meV_per_magnetic_atom": 0}]}, "structure": {"cell": {"a": 6.039, "b": 13.789, "c": 6.043}, "sites": [["Cs", "4c", 0, 0.1001, 0.25], ["Rb", "4c", 0, 0.386, 0.25], ["Cu", "4c", 0, 0.7476, 0.25], ["F", "4c", 0, 0.6094, 0.25], ["F", "4c", 0, 0.8846, 0.25], ["F", "8d", 0.25, 0.25, 0]], "relaxed_in": "r²SCAN+U (U = 3 eV on Cu)", "starting_structure": "a calculated one from the Alexandria database"}, "ground_state": {"method": "r²SCAN+U", "program": "dft", "energy_above_hull_meV_per_atom": 24}, "notes_on_the_results": {"notes": ["By their coarse meshes of k-points, the list's energies can be several meV off.", "Spins are opposed in all of the Cu–Cu pairs at 4.27 Å and in none at 6.04 Å. The spins form alternating (001) layers, 3.0 Å apart. The pairs that F bridges at over 140° are Cu–F–Cu at 4.27 Å (180°), all opposed.", "This is the lowest state found from nine collinear starts. The list's distances and energies, per Cu, are from rougher runs with fewer k-points, on the structure relaxed from parallel spins. With the full k-points, and relaxed only where that promised a gain, this state lies 4.9 meV per Cu below parallel spins. Relaxing this order promised next to no gain, so its structure is the one to which the parallel start relaxed. The list leaves out further states, from −3.0 up.", "The electrons with a U may settle in several states, and this is the lowest that a search found in this cell."]}}